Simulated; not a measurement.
{"formula": "Ba3SrAm2Ir2O12", "space_group": "P-4", "property": "electric field gradients and quadrupole couplings", "method": {"name": "r²SCAN", "program": "dft", "known_error": "These runs use the DFT code's usual PAW data, as the ground state did."}, "notes": ["The gradients are for atoms at rest. Vzz is the tensor's principal value of largest size. A coupling is the size of eQVzz/h, for the isotope's tabulated quadrupole moment Q (Stone, IAEA, INDC(NDS)-0833, 2021). A site's number counts its element's sites in the structure's order.", "Spin–orbit coupling is left out, which can move the gradients at and beside Am and Ir. In our tests it moved some heavy elements' by next to nothing, and Bi's in Bi₂Se₃ by over half.", "The gradients are those of the magnetic state, whose order, uneven filling of the orbitals or slight distortion can give a site a gradient or an asymmetry that the structure's symmetry forbids. Where it makes a site's atoms differ, the largest is given. An NQR line leaves out the hyperfine field of that order, which would split it.", "The gradient at Ir depends on how its open d shell is filled, which spin–orbit coupling, left out here, can change. In our tests on four salts of Fe with nearly degenerate d orbitals, the splittings were mostly 1.6 to 3 times too large.", "The remaining notes are on the crystal's structure and ground state.", "Nearly all the compounds of Am from which the hull is built are copies of like elements' compounds, so a missing competing phase is likelier than usual.", "A partly filled 5f shell has several states in r²SCAN, and a calculation can end in one that is up to 0.1 eV per atom above the lowest, with another gap and another ranking of the magnetic orders. In our tests against measurement, r²SCAN bound trivalent americium too weakly, by about 0.8 eV for each Am atom, and tetravalent by 0.4. So it can make americium divalent where it really isn't.", "The ground state's moments on americium are the spins alone, without the orbital moments that spin–orbit coupling brings. In trivalent americium, the usual kind, the orbital moment cancels the spin, so americium may really have no moment.", "r²SCAN puts the filled 5f levels of americium too high and the empty ones too low, which can close a gap, and then makes its magnetic order unreliable.", "Without a U, r²SCAN can turn an insulating oxide or halide with moments into a metal.", "The magnetic orders were compared without spin–orbit coupling, which is strong on Ir, and can change which is lowest.", "r²SCAN can give a metal moments that are too large, or that the real one lacks, and can choose the wrong order."], "structure": {"cell": {"a": 5.888, "c": 8.452}, "sites": [["Ba", "1a", 0, 0, 0], ["Ba", "1b", 0, 0, 0.5], ["Ba", "1c", 0.5, 0.5, 0], ["Sr", "1d", 0.5, 0.5, 0.5], ["Am", "2g", 0, 0.5, 0.2515], ["Ir", "2g", 0, 0.5, 0.7479], ["O", "2g", 0, 0.5, 0.5145], ["O", "2g", 0, 0.5, 0.9842], ["O", "4h", 0.2037, 0.23, 0.7493], ["O", "4h", 0.2753, 0.6991, 0.7423]], "relaxed_in": "r²SCAN", "starting_structure": "a guess, made by putting other elements into another crystal's structure, with its cell estimated from like compounds, by learned potentials and a fit to DFT's volumes"}, "values": {"sites": {"Ba1": {"Vzz_1e21_V_per_m2": -4.41, "asymmetry": 0.0, "isotope": "137Ba", "quadrupole_coupling_size_MHz": 25.2, "highest_NQR_line_MHz": 12.6}, "Ba2": {"Vzz_1e21_V_per_m2": -4.46, "asymmetry": 0.0, "isotope": "137Ba", "quadrupole_coupling_size_MHz": 25.4, "highest_NQR_line_MHz": 12.7}, "Ba3": {"Vzz_1e21_V_per_m2": -5.67, "asymmetry": 0.0, "isotope": "137Ba", "quadrupole_coupling_size_MHz": 32.3, "highest_NQR_line_MHz": 16.2}, "Sr": {"Vzz_1e21_V_per_m2": -3.68, "asymmetry": 0.0, "isotope": "87Sr", "quadrupole_coupling_size_MHz": 27.2, "highest_NQR_line_MHz": 4.53}, "Am": {"Vzz_1e21_V_per_m2": null}, "Ir": {"Vzz_1e21_V_per_m2": -3.82, "asymmetry": 0.64, "Vzz_axis": "along c (towards a neighbouring O)", "isotope": "191Ir", "quadrupole_coupling_size_MHz": 75.3, "highest_NQR_line_MHz": 40.2}, "O1": {"Vzz_1e21_V_per_m2": 5.6, "asymmetry": 0.15, "isotope": "17O", "quadrupole_coupling_size_MHz": 3.47, "highest_NQR_line_MHz": 1.04}, "O2": {"Vzz_1e21_V_per_m2": 5.67, "asymmetry": 0.02, "isotope": "17O", "quadrupole_coupling_size_MHz": 3.51, "highest_NQR_line_MHz": 1.05}, "O3": {"Vzz_1e21_V_per_m2": 7.36, "asymmetry": 0.09, "isotope": "17O", "quadrupole_coupling_size_MHz": 4.55, "highest_NQR_line_MHz": 1.36}, "O4": {"Vzz_1e21_V_per_m2": 7.56, "asymmetry": 0.15, "isotope": "17O", "quadrupole_coupling_size_MHz": 4.68, "highest_NQR_line_MHz": 1.4}}}, "ground_state": {"method": "r²SCAN", "program": "dft", "energy_above_hull_meV_per_atom": 8, "magnetic_order": "ferrimagnetic"}, "notes_on_the_results": {"notes": ["In 10²¹ V/m², Vzz comes out as +3.87 (asymmetry 0.16) at Am. That isn't given as a value, since the f shell may be partly filled, and this calculation can't be relied on for which of its orbitals are filled.", "By Löwdin's projections in the DFT code, Ir's d orbitals hold 6.94 electrons, and dxy + dx²−y² − (dxz + dyz)/2 − dz² is +0.02, with z along the axis of Vzz. These counts move charge from anions to cations, so they compare only between sites with like neighbours, and to about 0.03 electron. A positive imbalance makes Vzz more positive, but uneven p orbitals, which aren't counted, often outweigh it.", "The gradient at Ir is less sure than the known error says.", "At Ba1, Ba2, Ba3, Sr, O1, O2, O3 and O4, a coarser mesh of k-points may change the gradient by up to a quarter, or by 0.04 × 10²¹ V/m² where it is small.", "The remaining notes are on the crystal's structure and ground state.", "The crystal's relaxation began in space group P1 with 20 atoms in the primitive cell, and ended within 0.03 Å of the higher symmetry of space group P-4."]}, "run_times": {"this_property": ["r²SCAN single point with electric field gradients (20 atoms, 640 k-points, spin-polarised): 11 min on 16 vCPUs (Intel Xeon).", "r²SCAN single point with electric field gradients on a coarser k-mesh as a check (20 atoms, 288 k-points, spin-polarised): 7.3 min on 16 vCPUs (Intel Xeon).", "r²SCAN single point (20 atoms, 288 k-points, spin-polarised): 6.1 min on 16 vCPUs (Intel Xeon).", "Together these used 6.5 vCPU-hours."]}}